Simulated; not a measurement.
{"formula": "GaW4S8", "space_group": "F-43m", "property": "optical response and colour of a metal", "method": {"name": "r²SCAN", "program": "dft", "known_error": "In our tests on 21 metals, its reflectance near 633 nm missed the measured one by 4 percentage points in the median, but by 19 to 28 in copper, TiN and AuAl₂, and in an earlier test by 38 in VN."}, "notes": ["The spectrum is that of independent particles, without local fields or spin–orbit coupling. The free electrons' damping isn't calculated, but taken as 0.1 eV. The transitions between bands are smeared by 0.1 eV, and their lifetimes, which would smooth peaks and dips, are left out.", "A reflectance is a flat surface's at normal incidence, and the colour is that of its mirror reflection in daylight. They and ε are means over polarisations. The film is free-standing and has that mean ε, and the sunlight is AM1.5G. The sphere is far smaller than the wavelength, and a value for a range is a mean over photon energy.", "These are the figures of the magnetic order that is given, and can change much with that order. The plasma energy and colour can be far off if the moments are false.", "The lowest plasmon is taken as the first energy at which ε₁ rises through zero with an ε₂ under 2, or under 5 if that zero is sharp. The strongest peak of energy loss can lie far higher. Over 8 eV ε₁ often grazes zero, so the plasmon can be many eV wide, and another zero could have counted. Its energy hasn't been tested against measurement."], "caution": "The crystal's structure or ground state is in some doubt; see the notes after the results.", "structure": {"cell": {"a": 9.762}, "sites": [["Ga", "4a", 0, 0, 0], ["W", "16e", 0.3981, 0.3981, 0.3981], ["S", "16e", 0.1355, 0.1355, 0.1355], ["S", "16e", 0.6344, 0.6344, 0.6344]], "relaxed_in": "r²SCAN", "starting_structure": "a guess, made by putting other elements into another crystal's structure, and relaxing or resizing it with learned potentials"}, "values": {"unscreened_plasma_energy_of_free_electrons_eV": 1.02, "lowest_plasmon_eV": 22.61, "interband_onset_eV": null, "reflectance_percent": {"450 nm": 41, "550 nm": 38, "633 nm": 33, "650 nm": 32}, "permittivity_at_633_nm": {"ε1": 13, "ε2": 1.9}, "interband_ε2": {"0.5 eV": 3.2, "0.75 eV": 0.28, "1 eV": 0.04, "1.25 eV": 3.2, "1.5 eV": 0.67, "2 eV": 1.7, "3 eV": 11, "5 eV": 11}, "colour_CIELAB": {"L*": 67, "a*": -3, "b*": -4, "C*": 5}, "sunlight_absorbed_by_an_opaque_piece_percent": 68, "daylight_through_a_10_nm_film_percent": 48, "absorption_of_a_small_sphere_in_water_um2_per_um3": {"400 to 700 nm": 5.3, "700 to 1350 nm": 0.84}, "mean_interband_ε2_from_800_to_2500_nm": 1.1}, "ground_state": {"method": "r²SCAN", "program": "dft", "energy_above_hull_meV_per_atom": 76, "magnetic_order": "ferromagnetic"}, "notes_on_the_results": {"notes": ["The mean ε₁ first rises through zero at 0.35 eV, but with an ε₂ of 7.8 that is too damped to count as a plasmon. The lowest zero that is sharp, or has little loss, is the plasmon at 22.61 eV.", "Up to 8 eV, the mean ε₂ of the transitions between bands has 5 peaks, of which the lowest in energy and the most prominent are 3.3 at 1.2 eV, 12 at 2.9 eV, 12 at 4.9 eV and 16 at 6.5 eV. It is already over 1 at 0.3 eV, the lowest energy that is looked at, so no onset is given. But it falls under 1 higher up. Counting only energies below 5 eV, it stays there longest from 0.66 eV, and that stretch ends at 1.11 eV. A clear window, in which it stays under 1 just above the plasmon, is looked for only where the plasmon lies under 5 eV.", "Between 0.5 and 5 eV, a small sphere of it in water absorbs with its most prominent peak at 3.16 eV, where its cross-section for each volume is 15 μm² per μm³ and ε is 7.1 + 8.1i. By 5 eV that cross-section has risen further, to 30. The sphere's plasmon needs ε₁ near −3.5 and a small ε₂.", "The remaining notes are on the crystal's structure and ground state.", "DFT often gives a metal weak moments that the real one lacks, so this one's may not be real.", "The ground state's Fermi level lies about 0.1 eV below a gap of about 1.2 eV, with 1 hole between them for every 13 atoms."]}, "run_times": {"this_property": ["r²SCAN single point with independent-particle optics (13 atoms, 7×7×7 k-mesh, 148 bands, k·p interpolation between the k-points, spin-polarised): 3.3 min on 4 vCPUs (Intel Xeon)."]}}